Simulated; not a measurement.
{"formula": "K2PrI5", "space_group": "Pnma", "property": "infrared spectrum", "method": {"name": "r²SCAN+rVV10, from the harmonic vibrations at Γ and the Born charges, with the response to a field in r²SCAN", "program": "our DFT code", "known_error": "In our tests of r²SCAN on 200 measured infrared and Raman lines of 41 crystals, half of the frequencies were within 1.6% and nine in ten within 7%, soft ones worst, but no intensity was compared with a measurement; none of those tests used our PAW files with 4f in the core."}, "notes": ["By symmetry, the optical modes are 14Ag + 10B1g + 14B2g + 10B3g, seen in Raman spectra alone; 13B1u + 9B2u + 13B3u, seen in infrared spectra alone; and 10Au, seen in neither.", "Only a few kinds of bond are examined in naming a mode's motion, so it may also stretch others.", "The lines are at their harmonic, transverse frequencies. Stability away from Γ wasn't calculated. Intensities are areas, averaged over directions and for a mole of the formula as it's written. A relative one has the largest as 100, and is null where symmetry forbids the line. Brackets give the direction of the field that is absorbed. Only the main shares of the kinetic energy are given.", "The values leave out spin–orbit coupling.", "The remaining notes are on the crystal's structure and ground state.", "Pr is calculated as trivalent, with its 4f electrons held in the core, so their moment and levels are left out. Its PAW file is pslibrary's, regenerated with an added f projector that was set by agreement with VASP.", "The gap in r²SCAN+rVV10 is usually too narrow, but the 4f levels that are left out, above all Pr's and Tb's, can really lie inside a wide gap, and make the real one narrower still.", "With spin–orbit coupling a gap in r²SCAN+rVV10 is usually too narrow, so it needn't be nearer the real one than the gap without.", "The ground state's values with spin–orbit coupling are our DFT code's without it, plus the changes that VASP finds in r²SCAN, since our DFT code can't add it with our PAW files that hold 4f electrons in the core."], "caution": "The crystal's structure or ground state is in some doubt; see the notes after the results.", "values": {"infrared_active_lines": 35, "strongest_line_cm-1": 114, "its_intensity_km_per_mol": 134, "total_intensity_km_per_mol": 725, "highest_polar_longitudinal_frequency_cm-1": 156, "lines": [{"frequency_cm-1": 25, "symmetry": "Ag", "relative_intensity": null, "raman_active": true, "kinetic_energy": "I 81%, K 19%"}, {"frequency_cm-1": 26, "symmetry": "B3u (∥ a)", "relative_intensity": 0, "raman_active": false, "kinetic_energy": "I 76%, Pr 22%"}, {"frequency_cm-1": 28, "symmetry": "B3g", "relative_intensity": null, "raman_active": true, "kinetic_energy": "I 85%"}, {"frequency_cm-1": 28, "symmetry": "Au", "relative_intensity": null, "raman_active": false, "kinetic_energy": "I 69%, Pr 30%"}, {"frequency_cm-1": 31, "symmetry": "B1u (∥ c)", "relative_intensity": 0, "raman_active": false, "kinetic_energy": "I 74%, Pr 21%"}, {"frequency_cm-1": 34, "symmetry": "B2u (∥ b)", "relative_intensity": 0, "raman_active": false, "kinetic_energy": "I 88%"}, {"frequency_cm-1": 34, "symmetry": "B1g", "relative_intensity": null, "raman_active": true, "kinetic_energy": "I 92%"}, {"frequency_cm-1": 37, "symmetry": "Au", "relative_intensity": null, "raman_active": false, "kinetic_energy": "I 97%"}, {"frequency_cm-1": 38, "symmetry": "B2g", "relative_intensity": null, "raman_active": true, "kinetic_energy": "I 82%, Pr 16%"}, {"frequency_cm-1": 40, "symmetry": "B3g", "relative_intensity": null, "raman_active": true, "kinetic_energy": "I 77%, K 21%"}, {"frequency_cm-1": 42, "symmetry": "B3u (∥ a)", "relative_intensity": 4, "raman_active": false, "kinetic_energy": "I 87%"}, {"frequency_cm-1": 43, "symmetry": "Ag", "relative_intensity": null, "raman_active": true, "kinetic_energy": "I 77%, Pr 21%"}, {"frequency_cm-1": 44, "symmetry": "B3g", "relative_intensity": null, "raman_active": true, "kinetic_energy": "I 85%"}, {"frequency_cm-1": 46, "symmetry": "B1u (∥ c)", "relative_intensity": 2, "raman_active": false, "kinetic_energy": "I 78%, K 16%"}, {"frequency_cm-1": 48, "symmetry": "B2u (∥ b)", "relative_intensity": 3, "raman_active": false, "kinetic_energy": "I 69%, Pr 22%"}, {"frequency_cm-1": 49, "symmetry": "B2g", "relative_intensity": null, "raman_active": true, "kinetic_energy": "I 78%, Pr 20%"}, {"frequency_cm-1": 51, "symmetry": "B2g", "relative_intensity": null, "raman_active": true, "kinetic_energy": "I 90%"}, {"frequency_cm-1": 52, "symmetry": "Ag", "relative_intensity": null, "raman_active": true, "kinetic_energy": "I 78%, Pr 16%"}, {"frequency_cm-1": 52, "symmetry": "B1g", "relative_intensity": null, "raman_active": true, "kinetic_energy": "I 82%, K 16%"}, {"frequency_cm-1": 53, "symmetry": "Au", "relative_intensity": null, "raman_active": false, "kinetic_energy": "I 95%"}, {"frequency_cm-1": 53, "symmetry": "B1g", "relative_intensity": null, "raman_active": true, "kinetic_energy": "I 94%"}, {"frequency_cm-1": 54, "symmetry": "B1u (∥ c)", "relative_intensity": 0, "raman_active": false, "kinetic_energy": "I 79%"}, {"frequency_cm-1": 55, "symmetry": "B2u (∥ b)", "relative_intensity": 0, "raman_active": false, "kinetic_energy": "I 81%, K 18%"}, {"frequency_cm-1": 57, "symmetry": "B3u (∥ a)", "relative_intensity": 0, "raman_active": false, "kinetic_energy": "I 97%"}, {"frequency_cm-1": 58, "symmetry": "Au", "relative_intensity": null, "raman_active": false, "kinetic_energy": "I 70%, K 19%"}, {"frequency_cm-1": 58, "symmetry": "Ag", "relative_intensity": null, "raman_active": true, "kinetic_energy": "I 79%"}, {"frequency_cm-1": 59, "symmetry": "B2g", "relative_intensity": null, "raman_active": true, "kinetic_energy": "I 68%, Pr 28%"}, {"frequency_cm-1": 59, "symmetry": "B1g", "relative_intensity": null, "raman_active": true, "kinetic_energy": "I 90%"}, {"frequency_cm-1": 60, "symmetry": "B3g", "relative_intensity": null, "raman_active": true, "kinetic_energy": "I 86%"}, {"frequency_cm-1": 62, "symmetry": "B2g", "relative_intensity": null, "raman_active": true, "kinetic_energy": "I 91%"}, {"frequency_cm-1": 63, "symmetry": "B2u (∥ b)", "relative_intensity": 0, "raman_active": false, "kinetic_energy": "I 94%"}, {"frequency_cm-1": 64, "symmetry": "Au", "relative_intensity": null, "raman_active": false, "kinetic_energy": "I 75%, K 25%"}, {"frequency_cm-1": 65, "symmetry": "B1u (∥ c)", "relative_intensity": 0, "raman_active": false, "kinetic_energy": "I 87%"}, {"frequency_cm-1": 65, "symmetry": "Ag", "relative_intensity": null, "raman_active": true, "kinetic_energy": "I 71%, Pr 15%"}, {"frequency_cm-1": 65, "symmetry": "B3u (∥ a)", "relative_intensity": 3, "raman_active": false, "kinetic_energy": "I 67%, Pr 18%"}, {"frequency_cm-1": 66, "symmetry": "B1u (∥ c)", "relative_intensity": 2, "raman_active": false, "kinetic_energy": "I 83%, K 17%"}, {"frequency_cm-1": 68, "symmetry": "Ag", "relative_intensity": null, "raman_active": true, "kinetic_energy": "I 71%, Pr 25%"}, {"frequency_cm-1": 70, "symmetry": "B1g", "relative_intensity": null, "raman_active": true, "kinetic_energy": "K 89%"}, {"frequency_cm-1": 70, "symmetry": "B3g", "relative_intensity": null, "raman_active": true, "kinetic_energy": "I 69%, K 18%"}, {"frequency_cm-1": 73, "symmetry": "B1g", "relative_intensity": null, "raman_active": true, "kinetic_energy": "I 78%"}, {"frequency_cm-1": 74, "symmetry": "Au", "relative_intensity": null, "raman_active": false, "kinetic_energy": "K 63%, I 37%"}, {"frequency_cm-1": 76, "symmetry": "B3u (∥ a)", "relative_intensity": 0, "raman_active": false, "kinetic_energy": "I 96%"}, {"frequency_cm-1": 77, "symmetry": "B2g", "relative_intensity": null, "raman_active": true, "kinetic_energy": "I 86%"}, {"frequency_cm-1": 80, "symmetry": "Au", "relative_intensity": null, "raman_active": false, "kinetic_energy": "I 71%, K 26%"}, {"frequency_cm-1": 80, "symmetry": "B2u (∥ b)", "relative_intensity": 4, "raman_active": false, "kinetic_energy": "I 90%"}, {"frequency_cm-1": 81, "symmetry": "Ag", "relative_intensity": null, "raman_active": true, "kinetic_energy": "I 86%"}, {"frequency_cm-1": 81, "symmetry": "B1u (∥ c)", "relative_intensity": 42, "raman_active": false, "kinetic_energy": "K 55%, I 45%"}, {"frequency_cm-1": 83, "symmetry": "Ag", "relative_intensity": null, "raman_active": true, "kinetic_energy": "K 58%, I 40%"}, {"frequency_cm-1": 84, "symmetry": "B3g", "relative_intensity": null, "raman_active": true, "kinetic_energy": "K 57%, I 41%"}, {"frequency_cm-1": 85, "symmetry": "B2u (∥ b)", "relative_intensity": 11, "raman_active": false, "kinetic_energy": "K 74%, I 25%"}, {"frequency_cm-1": 87, "symmetry": "B2g", "relative_intensity": null, "raman_active": true, "kinetic_energy": "I 82%"}, {"frequency_cm-1": 88, "symmetry": "B1u (∥ c)", "relative_intensity": 2, "raman_active": false, "kinetic_energy": "I 90%"}, {"frequency_cm-1": 89, "symmetry": "B3u (∥ a)", "relative_intensity": 16, "raman_active": false, "kinetic_energy": "I 51%, K 49%"}, {"frequency_cm-1": 89, "symmetry": "B1u (∥ c)", "relative_intensity": 2, "raman_active": false, "kinetic_energy": "I 76%, K 22%"}, {"frequency_cm-1": 90, "symmetry": "B2u (∥ b)", "relative_intensity": 5, "raman_active": false, "kinetic_energy": "K 86%"}, {"frequency_cm-1": 90, "symmetry": "Ag", "relative_intensity": null, "raman_active": true, "kinetic_energy": "I 90%"}, {"frequency_cm-1": 91, "symmetry": "B2g", "relative_intensity": null, "raman_active": true, "kinetic_energy": "K 81%, I 19%"}, {"frequency_cm-1": 91, "symmetry": "B1g", "relative_intensity": null, "raman_active": true, "kinetic_energy": "I 66%, K 34%"}, {"frequency_cm-1": 91, "symmetry": "B3u (∥ a)", "relative_intensity": 18, "raman_active": false, "kinetic_energy": "I 71%, K 28%"}, {"frequency_cm-1": 91, "symmetry": "B3g", "relative_intensity": null, "raman_active": true, "kinetic_energy": "I 59%, K 41%"}, {"frequency_cm-1": 93, "symmetry": "Au", "relative_intensity": null, "raman_active": false, "kinetic_energy": "K 73%, I 27%"}, {"frequency_cm-1": 94, "symmetry": "B3u (∥ a)", "relative_intensity": 23, "raman_active": false, "kinetic_energy": "I 65%, K 34%"}, {"frequency_cm-1": 96, "symmetry": "B2g", "relative_intensity": null, "raman_active": true, "kinetic_energy": "I 85%"}, {"frequency_cm-1": 98, "symmetry": "Ag", "relative_intensity": null, "raman_active": true, "kinetic_energy": "K 90%"}, {"frequency_cm-1": 100, "symmetry": "B1u (∥ c)", "relative_intensity": 5, "raman_active": false, "kinetic_energy": "K 61%, I 37%"}, {"frequency_cm-1": 102, "symmetry": "B3u (∥ a)", "relative_intensity": 30, "raman_active": false, "kinetic_energy": "I 54%, K 45%"}, {"frequency_cm-1": 102, "symmetry": "B2g", "relative_intensity": null, "raman_active": true, "kinetic_energy": "I 79%"}, {"frequency_cm-1": 104, "symmetry": "B1g", "relative_intensity": null, "raman_active": true, "kinetic_energy": "K 99%"}, {"frequency_cm-1": 104, "symmetry": "B3g", "relative_intensity": null, "raman_active": true, "kinetic_energy": "I 56%, K 44%"}, {"frequency_cm-1": 106, "symmetry": "B1g", "relative_intensity": null, "raman_active": true, "kinetic_energy": "I 58%, K 42%"}, {"frequency_cm-1": 106, "symmetry": "Ag", "relative_intensity": null, "raman_active": true, "kinetic_energy": "I 88%"}, {"frequency_cm-1": 108, "symmetry": "Au", "relative_intensity": null, "raman_active": false, "kinetic_energy": "K 84%"}, {"frequency_cm-1": 111, "symmetry": "B3u (∥ a)", "relative_intensity": 0, "raman_active": false, "kinetic_energy": "I 79%, K 20%", "motion": "stretches Pr–I"}, {"frequency_cm-1": 111, "symmetry": "B3g", "relative_intensity": null, "raman_active": true, "kinetic_energy": "K 84%, I 16%"}, {"frequency_cm-1": 114, "symmetry": "B2u (∥ b)", "relative_intensity": 100, "raman_active": false, "kinetic_energy": "K 75%, I 20%"}, {"frequency_cm-1": 115, "symmetry": "B2g", "relative_intensity": null, "raman_active": true, "kinetic_energy": "K 63%, I 28%"}, {"frequency_cm-1": 116, "symmetry": "B1u (∥ c)", "relative_intensity": 53, "raman_active": false, "kinetic_energy": "K 61%, I 29%"}, {"frequency_cm-1": 117, "symmetry": "B1u (∥ c)", "relative_intensity": 5, "raman_active": false, "kinetic_energy": "I 91%", "motion": "stretches Pr–I"}, {"frequency_cm-1": 119, "symmetry": "B2g", "relative_intensity": null, "raman_active": true, "kinetic_energy": "K 50%, I 43%"}, {"frequency_cm-1": 121, "symmetry": "Ag", "relative_intensity": null, "raman_active": true, "kinetic_energy": "K 55%, I 33%"}, {"frequency_cm-1": 122, "symmetry": "Au", "relative_intensity": null, "raman_active": false, "kinetic_energy": "Pr 54%, I 44%", "motion": "stretches Pr–I"}, {"frequency_cm-1": 123, "symmetry": "B3u (∥ a)", "relative_intensity": 39, "raman_active": false, "kinetic_energy": "K 40%, I 33%, Pr 27%", "motion": "stretches Pr–I"}, {"frequency_cm-1": 123, "symmetry": "B2u (∥ b)", "relative_intensity": 79, "raman_active": false, "kinetic_energy": "Pr 51%, I 44%", "motion": "stretches Pr–I"}, {"frequency_cm-1": 124, "symmetry": "Ag", "relative_intensity": null, "raman_active": true, "kinetic_energy": "I 57%, Pr 41%", "motion": "stretches Pr–I"}, {"frequency_cm-1": 125, "symmetry": "B2g", "relative_intensity": null, "raman_active": true, "kinetic_energy": "I 47%, Pr 38%, K 15%", "motion": "stretches Pr–I"}, {"frequency_cm-1": 127, "symmetry": "B3u (∥ a)", "relative_intensity": 33, "raman_active": false, "kinetic_energy": "Pr 54%, I 33%", "motion": "stretches Pr–I"}, {"frequency_cm-1": 128, "symmetry": "Ag", "relative_intensity": null, "raman_active": true, "kinetic_energy": "Pr 50%, I 38%", "motion": "stretches Pr–I"}, {"frequency_cm-1": 130, "symmetry": "B1u (∥ c)", "relative_intensity": 52, "raman_active": false, "kinetic_energy": "Pr 60%, I 23%, K 17%", "motion": "stretches Pr–I"}, {"frequency_cm-1": 136, "symmetry": "B2g", "relative_intensity": null, "raman_active": true, "kinetic_energy": "Pr 52%, K 26%, I 22%", "motion": "stretches Pr–I"}, {"frequency_cm-1": 137, "symmetry": "B1g", "relative_intensity": null, "raman_active": true, "kinetic_energy": "Pr 71%, I 29%", "motion": "stretches Pr–I"}, {"frequency_cm-1": 139, "symmetry": "B3g", "relative_intensity": null, "raman_active": true, "kinetic_energy": "Pr 71%, I 25%", "motion": "stretches Pr–I"}, {"frequency_cm-1": 140, "symmetry": "B3u (∥ a)", "relative_intensity": 4, "raman_active": false, "kinetic_energy": "Pr 49%, K 33%, I 19%", "motion": "stretches Pr–I"}, {"frequency_cm-1": 146, "symmetry": "B1u (∥ c)", "relative_intensity": 1, "raman_active": false, "kinetic_energy": "Pr 62%, I 33%", "motion": "stretches Pr–I"}]}, "structure": {"cell": {"a": 14.179, "b": 9.82, "c": 9.051}, "sites": [["K", "8d", 0.1727, 0.0048, 0.0622], ["Pr", "4c", 0.0067, 0.25, 0.5834], ["I", "4c", 0.0048, 0.25, 0.941], ["I", "4c", 0.1863, 0.25, 0.3701], ["I", "4c", 0.2876, 0.25, 0.8373], ["I", "8d", 0.0776, 0.5471, 0.6736]], "relaxed_in": "r²SCAN+rVV10", "starting_structure": "a calculated one from the Materials Project"}, "ground_state": {"method": "r²SCAN+rVV10", "program": "our DFT code", "energy_above_hull_meV_per_atom": 0, "magnetic_order_without_4f_moments": "none"}, "notes_on_the_results": {"notes": ["The Born charges, as means over directions and each element's atoms, are 1.25 for K, 3.70 for Pr and −1.24 for I. A line's dipole needn't follow from the mean Born charges, since their principal values run from −1.91 to −0.66 for I.", "The remaining notes are on the crystal's structure and ground state.", "The ground state's band edges weren't searched for again with spin–orbit coupling, so its gap with that may be too wide."]}, "run_times": {"this_property": ["Our DFT code, r²SCAN+rVV10 finite-difference Γ-point phonons with their ground state (32 atoms, 8 k-points): 25 min on 16 vCPUs (AMD EPYC).", "Our DFT code, r²SCAN DFPT permittivity and Born charges with their ground state (32 atoms, 8 k-points, 48-point k-mesh for the field's response in a reduced basis): 20 min on 16 vCPUs (Intel Xeon).", "Together these used 12 vCPU-hours."]}}